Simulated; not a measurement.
{"formula": "Nb4N3", "space_group": "I4/mmm", "property": "optical response and colour of a metal", "method": {"name": "r²SCAN", "program": "dft", "known_error": "In our tests on 21 metals, its reflectance near 633 nm missed the measured one by 4 percentage points in the median, but by 19 to 28 in copper, TiN and AuAl₂, and in an earlier test by 38 in VN."}, "notes": ["The spectrum is that of independent particles, without local fields or spin–orbit coupling. The free electrons' damping isn't calculated, but taken as 0.1 eV. The transitions between bands are smeared by 0.1 eV, and their lifetimes, which would smooth peaks and dips, are left out.", "A reflectance is a flat surface's at normal incidence, and the colour is that of its mirror reflection in daylight. They and ε are means over polarisations. The film is free-standing and has that mean ε, and the sunlight is AM1.5G. The sphere is far smaller than the wavelength, and a value for a range is a mean over photon energy.", "The lowest plasmon is taken as the first energy at which ε₁ rises through zero with an ε₂ under 2, or under 5 if that zero is sharp. The strongest peak of energy loss can lie far higher. Over 8 eV ε₁ often grazes zero, so the plasmon can be many eV wide, and another zero could have counted. Its energy hasn't been tested against measurement."], "structure": {"cell": {"a": 4.394, "c": 8.622}, "sites": [["Nb", "4c", 0, 0.5, 0], ["Nb", "4e", 0, 0, 0.2596], ["N", "2a", 0, 0, 0], ["N", "4d", 0, 0.5, 0.25]], "relaxed_in": "r²SCAN", "starting_structure": "a calculated one from the Materials Project"}, "values": {"unscreened_plasma_energy_of_free_electrons_eV": 5.51, "least_unscreened_plasma_energy_over_polarisations_eV": 4.38, "polarisation_of_plasmon_and_onset": "across c", "lowest_plasmon_eV": 17.16, "interband_onset_eV": null, "reflectance_percent": {"450 nm": 60, "550 nm": 63, "633 nm": 65, "650 nm": 65}, "permittivity_at_633_nm": {"ε1": -6.6, "ε2": 30}, "interband_ε2": {"0.5 eV": 24, "0.75 eV": 34, "1 eV": 28, "1.25 eV": 32, "1.5 eV": 40, "2 eV": 28, "3 eV": 13, "5 eV": 7.4}, "plasmonic_quality_−ε1/ε2_at_633_nm": 0.22, "colour_CIELAB": {"L*": 83, "a*": -1, "b*": 3, "C*": 4}, "sunlight_absorbed_by_an_opaque_piece_percent": 37, "daylight_through_a_10_nm_film_percent": 16, "width_of_hyperbolic_range_eV": 0.0, "absorption_of_a_small_sphere_in_water_um2_per_um3": {"400 to 700 nm": 14, "700 to 1350 nm": 3.8}, "mean_interband_ε2_from_800_to_2500_nm": 32}, "ground_state": {"method": "r²SCAN", "program": "dft", "energy_above_hull_meV_per_atom": 80, "magnetic_order": "none"}, "notes_on_the_results": {"notes": ["The free electrons' plasma energy is 5.51 eV (6.0 across c and 4.4 along c). The plasmon is given for light polarised across c, where the crystal conducts best. That polarisation's ε₁ first rises through zero at 1.12 eV, but with an ε₂ of 24 that is too damped to count as a plasmon. The lowest zero that is sharp, or has little loss, is the plasmon at 17.16 eV.", "Up to 8 eV, the mean ε₂ of the transitions between bands has local peaks of 35 at 0.8 eV and 40 at 1.5 eV. For light polarised across c, the ε₂ of the transitions between bands is already over 1 at 0.3 eV, the lowest energy that is looked at, so no onset is given. A clear window, in which it stays under 1 just above the plasmon, is looked for only where the plasmon lies under 5 eV.", "At 633 nm, depending on the polarisation, it reflects 64% across c and 67% along c, a contrast of 3 points.", "The absorption of a small sphere of it in water has no strong, clear peak between 0.5 and 5 eV, but rises to 55 μm² per μm³ by 5 eV. The sphere's plasmon needs ε₁ near −3.5 and a small ε₂.", "From 4.54 eV to 7.46 eV, ε₁ is negative for one polarisation and positive for another, and that is the widest of several such stretches. But to count as hyperbolic it has to be larger in size than ε₂ in both, and no such range is 0.05 eV wide. Within that stretch it comes nearest at 5.15 eV, where ε is 2.3 + 6.8i across c and −2.9 + 8.7i along c."]}, "run_times": {"this_property": ["r²SCAN single point with independent-particle optics (7 atoms, 800 k-points, 48 empty bands): 13 min on 4 vCPUs (AMD EPYC)."]}}